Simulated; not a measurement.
{"molecule": "Mo(PhEt)(CO)", "what": "The cross section and rate for the ionisation of carbonyl(ethylbenzene)molybdenum by electrons, with its polarisability, in the gas", "formula": "C9H10MoO", "ligands": {"PhEt": "ethylbenzene", "CO": "carbonyl"}, "about": "Each species is calculated as one molecule in vacuum, in its lowest form found. Molecules are chosen to fill series, and some have never been made.", "series": ["The ions of Mo(CO)L (L neutral), in the gas", "The ions of Mo(PhEt)₂₋ₙ(CO)ₙ, in the gas", "The ions of Mo(PhEt)(CO)ₙ, in the gas"], "method": {"structure": "The lowest form found of the neutral, a singlet, from starts that the learned potential OrbMol-v2 proposed. It was relaxed in ωB97X-D3(BJ), in PySCF.", "cross_section": "The binary-encounter-Bethe (BEB) model of Kim and Rudd (Phys. Rev. A 50, 3954), a formula with no fitted constant, on the binding and kinetic energies of Hartree–Fock orbitals from PySCF 2.15.1. Those are in def2-TZVP. The level with the largest share (80%) of the orbital that ωB97X-D3(BJ)'s ion lacks is moved to ωB97M-V's vertical ionisation energy, as is any that lies above that, and the others keep Hartree–Fock's energies, which are often too deep. The rates depend strongly on those levels, so they're rougher than the peak. It's the total over all the ions that a collision gives, but leaves out excitation followed by autoionisation. Orbitals of like energies are listed together. Atoms beyond Ne have that basis uncontracted, and SBKJC core potentials, after Huo and Kim (Chem. Phys. Lett. 319, 576). Ionisation from those cores is left out.", "on_G₀W₀'s_levels": "The same sum, on ωB97X-D3(BJ)'s orbitals in that basis, with their binding energies from PySCF's G₀W₀ (density-fitted, by analytic continuation), and with no level moved. Each estimates a band of the photoelectron spectrum, without spin–orbit coupling, though beyond about 20 eV a real band often breaks up into satellites. Levels that DFT puts deeper than 40 eV only keep DFT's energies, and are marked so. A level's make-up is Löwdin's, in the free atoms' orbitals.", "dipole_and_polarisability": "ωB97M-V without its VV10 term, in PySCF, with all electrons in x2c-TZVPPall and diffuse functions. The polarisability is the electronic part alone, from the dipole in small static fields."}, "checks_against_measurements": ["On 1 measured peak cross section of a transition metal's compound, BEB on Hartree–Fock's levels is off by 0.30 Å² (2.0%), but that is too few to judge. BEB on G₀W₀'s levels is off by 9.7%.", "The rates, and the cross sections away from the peak, aren't checked.", "On 23 measured first photoelectron bands of transition metals' compounds (mostly closed shells), G₀W₀ is off by a mean of 0.25 eV (2.6%) and at most 0.7 eV, which passes the limit of 5% that was set beforehand. Their deeper levels aren't checked.", "On 16 measured polarisabilities (of hydrides, halides, three metallocenes and OsO4), ωB97M-V is off by a mean of 0.31 Å³ (3.6%), which passes the limit of 6% that was set beforehand, as do its trends. It had no case like this one, so this counts as unchecked."], "vertical_ionisation_energy_eV": {"ωB97M-V": 6.34, "PBE0-D3(BJ)": 6.37, "r²SCAN-D4": 6.42, "B2GP-PLYP-D3(BJ)": 6.58}, "Hartree–Fock_orbitals_[binding_eV,kinetic_eV,electrons]": [[6.9, 38.9, 2], [7.1, 42.6, 2], [7.8, 48.3, 2, "moved to the ionisation energy"], [10.5, 32.4, 2], [10.8, 31.0, 2], [12.9, 36.8, 2], [13.0, 31.8, 2], [13.3, 30.3, 2], [13.7, 34.3, 2], [14.1, 31.9, 2], [14.7, 35.0, 2], [15.6, 31.4, 2], [16.1, 47.9, 4], [16.4, 37.2, 6], [17.4, 32.9, 4], [19.0, 27.3, 2], [20.7, 67.6, 2], [21.5, 36.3, 2], [22.7, 37.6, 2], [23.5, 36.7, 2], [26.8, 39.2, 2], [27.7, 41.4, 2], [29.0, 38.2, 2], [31.3, 39.5, 2], [39.5, 76.8, 2], [48.9, 49.0, 6], [80.0, 32.5, 2], [306.1, 435.9, 18], [560.7, 794.4, 2]], "BEB_cross_section_Å²": {"8 eV": 0.986, "10 eV": 2.58, "12 eV": 4.24, "15 eV": 7.0, "20 eV": 12.4, "30 eV": 20.3, "50 eV": 26.8, "70 eV": 28.1, "100 eV": 27.2, "200 eV": 21.6, "500 eV": 12.7, "1000 eV": 7.68}, "its_peak": {"eV": 72, "Å²": 28.1}, "BEB_rate_coefficient_for_Maxwellian_electrons_m³_per_s": {"kT = 2 eV": {"value": 2.8e-15, "with_the_methods'_highest_and_lowest_ionisation_energies": [2.7e-15, 2.8e-15]}, "kT = 3 eV": {"value": 1.3e-14, "with_the_methods'_highest_and_lowest_ionisation_energies": [1.3e-14, 1.3e-14]}, "kT = 5 eV": {"value": 5.6e-14, "with_the_methods'_highest_and_lowest_ionisation_energies": [5.5e-14, 5.6e-14]}, "kT = 10 eV": {"value": 2.3e-13, "with_the_methods'_highest_and_lowest_ionisation_energies": [2.2e-13, 2.3e-13]}}, "on_G₀W₀'s_levels": {"G₀W₀_levels_[binding_eV,kinetic_eV,electrons,make-up]": [[6.4, 45.9, 2, "77% Mo 4d"], [6.7, 44.3, 2, "66% Mo 4d, 26% C 2p"], [6.9, 42.9, 2, "60% Mo 4d, 29% C 2p"], [10.0, 34.5, 2, "83% C 2p"], [10.3, 33.0, 2, "84% C 2p"], [11.9, 35.1, 4, "66% C 2p, 32% H 1s"], [12.4, 33.8, 4, "72% C 2p, 22% H 1s"], [13.0, 33.7, 2, "66% C 2p, 20% H 1s"], [13.3, 38.0, 2, "65% C 2p"], [14.1, 44.9, 2, "45% C 2p, 34% O 2p"], [14.2, 33.8, 2, "68% C 2p, 20% H 1s"], [14.2, 51.5, 2, "63% O 2p, 32% C 2p"], [14.4, 43.1, 2, "47% C 2p, 33% O 2p"], [14.7, 34.9, 2, "64% C 2p"], [15.0, 31.2, 2, "69% C 2p, 20% H 1s"], [15.7, 33.3, 4, "63% C 2p, 23% H 1s"], [17.1, 28.3, 2, "57% C 2p, 26% H 1s"], [17.5, 66.5, 2, "48% O 2p, 22% C 2s"], [19.0, 36.5, 2, "47% C 2p, 27% C 2s"], [19.7, 38.2, 2, "50% C 2p, 31% C 2s"], [20.6, 37.6, 2, "38% C 2s, 35% C 2p"], [23.3, 41.2, 4, "55% C 2s, 25% C 2p"], [24.7, 38.9, 2, "61% C 2s, 21% C 2p"], [26.4, 40.1, 2, "68% C 2s"], [32.9, 77.9, 2, "58% O 2s"], [43.8, 49.2, 6, "97% Mo 4p", "DFT's"], [70.8, 32.9, 2, "94% Mo 4s", "DFT's"], [280.0, 435.5, 18, "99% C 1s", "DFT's"], [524.0, 793.7, 2, "100% O 1s", "DFT's"]], "BEB_cross_section_Å²": {"8 eV": 1.16, "10 eV": 2.79, "12 eV": 4.63, "15 eV": 8.18, "20 eV": 14.8, "30 eV": 23.8, "50 eV": 30.7, "70 eV": 31.9, "100 eV": 30.7, "200 eV": 24.1, "500 eV": 14.1, "1000 eV": 8.5}, "its_peak": {"eV": 70, "Å²": 31.9}, "BEB_rate_coefficient_for_Maxwellian_electrons_m³_per_s": {"kT = 2 eV": 3.2e-15, "kT = 3 eV": 1.5e-14, "kT = 5 eV": 6.5e-14, "kT = 10 eV": 2.6e-13}, "agreement": "Its first level, at 6.35 eV, is within 1% of ωB97M-V's vertical ionisation energy. Its peak is 14% above that on Hartree–Fock's levels, and its rate at kT = 3 eV is 15% above theirs."}, "in_ωB97M-V": {"dipole_moment_D": 2.51, "mean_polarisability_Å³": 21.6}, "atoms_in_ωB97X-D3(BJ)_Å": "Mo 0.000 0.000 0.000; C -0.709 -1.099 -4.487; C -0.584 -1.438 -2.999; C -0.275 -0.217 -2.166; C 1.076 0.164 -1.903; C 1.378 1.290 -1.076; C 0.302 2.149 -0.656; C -1.032 1.791 -0.919; C -1.341 0.567 -1.611; H -1.514 -0.366 -4.659; H 0.226 -0.662 -4.871; H -0.934 -1.998 -5.082; H 0.207 -2.190 -2.849; H -1.518 -1.894 -2.632; H 1.889 -0.477 -2.253; H 2.415 1.551 -0.859; H 0.517 3.025 -0.039; H -1.845 2.392 -0.503; H -2.378 0.286 -1.802; C 0.431 -1.944 0.021; O 0.703 -3.055 -0.148", "run_times": ["ωB97X-D3(BJ) relaxations of a neutral species, with its vibrations, and its single points in four functionals and with spin–orbit coupling, and its ions at that structure, its Hartree–Fock orbitals and its dipole in small fields, in PySCF (21 atoms): 2,776 s on 16 vCPUs (AMD EPYC).", "ωB97X-D3(BJ) single points of a neutral and its cation, with the neutral's Hartree–Fock orbitals and G0W0 levels, in PySCF (21 atoms): 346 s on 16 vCPUs (AMD EPYC)."]}